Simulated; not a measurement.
{"formula": "InGa2AlSe6", "space_group": "C2/c", "property": "spin–orbit splittings at the band edges", "method": {"name": "r²SCAN with spin–orbit coupling", "program": "dft", "known_error": "In our tests on 11 semiconductors with no atom heavier than tellurium, r²SCAN's split-off energies were typically 5% under the measured ones (in Carrier and Wei, arXiv:cond-mat/0403409), while its gaps are usually too narrow, and its spin splittings have had only one test against measurement (Sakano et al., arXiv:1205.3005)."}, "notes": ["The bands, and so the gap, were made self-consistent with spin–orbit coupling, with no atom moved.", "The crystal has an inversion, which with time reversal keeps every level twofold, so no band's spins are split."], "caution": "The crystal's structure or ground state is in some doubt; see the notes after the results.", "structure": {"cell": {"a": 12.575, "b": 11.524, "c": 6.67, "beta": 102.33}, "sites": [["In", "4e", 0, 0.2362, 0.25], ["Ga", "8f", 0.19, 0.0931, 0.7989], ["Al", "4e", 0, 0.6001, 0.25], ["Se", "8f", 0.1093, 0.4219, 0.1161], ["Se", "8f", 0.132, 0.2696, 0.6188], ["Se", "8f", 0.1292, 0.0788, 0.1113]], "relaxed_in": "r²SCAN+rVV10", "starting_structure": "a calculated one from the Alexandria database"}, "values": {"r²SCAN_gap_without_the_coupling_eV": 0.76, "r²SCAN_gap_with_the_coupling_eV": 0.72, "valence_top_at": "Γ", "conduction_bottom_at": "Γ", "valence_spin_splitting_meV": 0, "valence_spin_splitting_coefficient_α_eV_Å": 0, "conduction_spin_splitting_meV": 0, "conduction_spin_splitting_coefficient_α_eV_Å": 0}, "ground_state": {"method": "r²SCAN+rVV10", "program": "dft", "energy_above_hull_meV_per_atom": 68, "magnetic_order": "none"}, "notes_on_the_results": {"notes": ["Without the coupling, neither edge is a threefold level that lies clear of the other bands, so no split-off energy is given.", "The remaining notes are on the crystal's structure and ground state.", "The crystal's relaxation moved far from the starting structure.", "At its size, the gap in r²SCAN+rVV10 is typically 20 to 40% too narrow, by our tests, and can be under half the real one."]}, "run_times": {"this_property": ["r²SCAN single point (20 atoms, 24 k-points): 17 s on 4 vCPUs (Intel Xeon).", "r²SCAN single point (20 atoms, 90 k-points): 21 s on 16 vCPUs (Intel Xeon).", "r²SCAN single point with band energies, 4 runs (20 atoms, 48 k-points): from 8 s (bands at 21 k-points) to 31 s (bands at 89 k-points) on 16 vCPUs, summing to 74 s.", "r²SCAN+SOC single point with band energies (20 atoms, 36 k-points, with a search for the band edges over many further k-points): 47 s on 16 vCPUs (Intel Xeon).", "Together these used 39 vCPU-minutes."]}}